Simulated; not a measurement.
{"formula": "O", "space_group": "P4_2/mnm", "property": "effective masses", "method": {"name": "r²SCAN+rVV10 without spin–orbit coupling or phonons, as the bare bands' conductivity masses, averaged over each edge's carriers at 300 K", "program": "The DFT code and BoltzTraP2 26.3.1"}, "notes": ["A carrier's mass is the harmonic mean over directions.", "The distance to the next band is the least at one k-point, among the states within 0.1 eV of the edge.", "The moments are held in their order, which a real crystal may have lost at 300 K. Another order, even of nearly the same energy, can halve or double a heavy mass.", "Values are capped at 50 mₑ. A heavier mass is only rough, and the interpolation's noise can make it far too light.", "The remaining notes are on the crystal's structure and ground state.", "Where the moments lie on non-metals, the gap in r²SCAN+rVV10 can be far narrower than a hybrid functional's.", "r²SCAN+rVV10 can choose the wrong magnetic order, or give one to a crystal that really has none."], "caution": "Some of these results are doubtful; see the notes after them.", "structure": {"cell": {"a": 4.602, "c": 2.813}, "sites": [["O", "4f", 0.0925, 0.0925, 0]], "relaxed_in": "r²SCAN+rVV10", "starting_structure": "a calculated one from the Materials Project"}, "values": {"electron_mass_mₑ": 4.2, "electron_masses_by_direction_mₑ": {"in the ab plane": 3.0, "along c": 33}, "electron_density_of_states_mass_mₑ": 5.3, "effective_density_of_conduction_states_at_300_K_per_cm3": 3e+20, "distance_to_the_next_conduction_band_of_its_spin_eV": 0.39, "hole_mass_mₑ": 21, "hole_masses_by_direction_mₑ": {"in the ab plane": 15, "along c": "over 50"}, "hole_density_of_states_mass_mₑ": 43, "effective_density_of_valence_states_at_300_K_per_cm3": 7.1e+21, "distance_to_the_next_valence_band_of_its_spin_eV": 0.0}, "ground_state": {"method": "r²SCAN+rVV10", "program": "dft", "energy_above_hull_meV_per_atom": 0, "magnetic_order": "antiferromagnetic"}, "notes_on_the_results": {"notes": ["Holes: 15.1 mₑ in the ab plane and 130 along c, with a harmonic mean of 21.3. Their density-of-states mass, with all bands and valleys, is 43.3 mₑ. At the edge's own wavevector, the next band of its spin lies 0.24 eV lower. Among the states within 0.1 eV of the edge, that vertical distance falls to zero.", "The gap of these bands, 2.61 eV, is well under HSE06's, 4.45, so their edges may be other states than the real ones, or have other shapes.", "The magnetic cell is twice as large as the crystal's primitive cell. That folds the bands, so the next band can be the same one, brought from another wavevector.", "The remaining notes are on the crystal's structure and ground state.", "The crystal's relaxation began in space group P4_12_12 with 8 atoms in the primitive cell, and ended within 0.03 Å of the higher symmetry of space group P4_2/mnm.", "In its magnetic order, a distortion shifts atoms by up to 0.08 Å, which is averaged out in the structure that is given."], "on_the_method": {"known_error": "We have no test on magnets or on crystals of molecules or on bands as narrow as its electrons' and holes', whose masses depend strongly on the functional, and whose real carriers often hop as small polarons."}}, "run_times": {"this_property": ["r²SCAN+rVV10 single point with band energies, 5 runs (8 atoms, 320 k-points, spin-polarised): from 4 s (bands at 60 k-points) to 15 s (bands at 320 k-points) on 16 vCPUs, summing to 51 s.", "r²SCAN+rVV10 single point with band energies (8 atoms, 320 k-points, bands at 1 k-point, spin-polarised): 10 s on 4 vCPUs (Intel Xeon).", "BoltzTraP2, band interpolation and Boltzmann transport (8 atoms, 12 bands, 441 irreducible k-points): 10 s on 4 vCPUs (Intel Xeon).", "Together these used 15 vCPU-minutes."]}}